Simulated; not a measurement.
{"formula": "GdY2Cu3In3", "space_group": "Amm2", "property": "orbital make-up of the electronic states", "method": {"name": "r²SCAN, with Löwdin's projections of the states", "program": "our DFT code", "known_error": "In our tests on 61 crystals, our DFT code and VASP agreed within 0.05 eV on a centre and 1 point on a share nine times in ten, but another choice of orbitals often changes a share by 10 to 60% of itself, and typically moves a centre by 0.1 eV, or by 0.3 for an early metal's d and 0.7 for a metal's p."}, "notes": ["Our DFT code projects the states on free atoms' orbitals, made orthogonal by Löwdin's method, and our own script averages over energy, so counts and shares are approximate.", "A shell's centre is the mean energy of the middle 80% of its filled states, over all its element's atoms, and its marks are the means around their 10% and 90% points. Its count includes its share of the bonds, so a formally empty shell has one too.", "r²SCAN puts Gd's filled 4f states about 3 eV too high, and its empty ones too low.", "Energies are from the Fermi level, and states are counted down to −12 eV, or −17 for Gd 5d, Y 4d, In 5s and In 5p. A shell may have gaps between its marks, so its centre is a mean and needn't be a level. Weight in a distant band can pull a mark far out, and the centre too.", "Densities of states are of both spins, and are converged to about 5%, except beside narrow peaks and in dips. Those at the Fermi level are averaged over about 0.1 eV, so beside a steep edge they take in its tail.", "The rest of the states lies in shells that aren't named, such as most elements' outer s, or in no orbital, as between the atoms. Most metals' empty p shells aren't projected on, so their neighbours' counts and shares take in part of that weight.", "The d shells of Gd and Y are wide enough to take in part of the neighbours' states, so their weight in the filled states and at the Fermi level can be too high.", "These states are calculated without spin–orbit coupling, which would split Gd 4f and In 5p.", "The remaining notes are on the crystal's structure and ground state.", "r²SCAN can choose the wrong magnetic order in a metal."], "structure": {"cell": {"a": 3.923, "b": 12.924, "c": 7.477}, "sites": [["Gd", "2a", 0, 0, 0], ["Y", "4d", 0, 0.2053, 0.3836], ["Cu", "2a", 0, 0, 0.588], ["Cu", "4e", 0.5, 0.1674, 0.0884], ["In", "2b", 0.5, 0, 0.3358], ["In", "4e", 0.5, 0.127, 0.7146]], "relaxed_in": "r²SCAN", "starting_structure": "a calculated one from the Open Quantum Materials Database"}, "values": {"filled_shells": {"Gd 5d": {"electrons_per_atom": 2.3, "centre_eV": -2.1, "lower_mark_eV": -5.4, "upper_mark_eV": -0.3}, "Gd 4f": {"electrons_per_atom": 7.0, "centre_eV": -5.41, "lower_mark_eV": -5.5, "upper_mark_eV": -5.4}, "Y 4d": {"electrons_per_atom": 2.1, "centre_eV": -2.07, "lower_mark_eV": -5.3, "upper_mark_eV": -0.3}, "Cu 3d": {"electrons_per_atom": 9.7, "centre_eV": -3.27, "lower_mark_eV": -3.7, "upper_mark_eV": -2.8}, "In 5s": {"electrons_per_atom": 1.2, "centre_eV": -5.88, "lower_mark_eV": -8.1, "upper_mark_eV": -2.2}, "In 5p": {"electrons_per_atom": 2.5, "centre_eV": -2.44, "lower_mark_eV": -5.7, "upper_mark_eV": -0.5}}, "states_at_the_fermi_level_per_eV_per_atom": 0.4, "mean_states_per_eV_per_atom_in_ranges_from_the_fermi_level": {"−1.5 to 0 eV": 0.56, "−0.3 to 0 eV": 0.5, "0 to 0.3 eV": 0.34, "0 to 1.5 eV": 0.55}, "shares_at_the_fermi_level_percent": {"Y 4d": 35, "In 5p": 26, "Gd 5d": 16, "Cu 3d": 6, "In 5s": 2, "Gd 4f": 1, "the rest": 15}, "states_at_the_fermi_level_per_eV_per_atom_of_its_element": {"Gd 5d": 0.59, "Gd 4f": 0.02, "Y 4d": 0.62, "Cu 3d": 0.066, "In 5s": 0.021, "In 5p": 0.31}}, "ground_state": {"method": "r²SCAN", "program": "our DFT code", "energy_above_hull_meV_per_atom": 0, "magnetic_order": "antiferromagnetic"}, "notes_on_the_results": {"notes": ["Within 1.5 eV of the Fermi level the density of states, per eV and atom and averaged over about 0.1 eV, is highest (0.96) at the upper end of that range. Within 1.5 eV of the Fermi level it is lowest (0.32) at +0.20 eV."]}, "run_times": {"this_property": ["Our DFT code, r²SCAN single point with density of states (18 atoms, 6×6×6 k-mesh, 10×10×10 k-mesh for the density of states, spin-polarised): 3.2 min on 16 vCPUs (AMD EPYC)."]}}